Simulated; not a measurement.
{"formula": "Co2Cu", "space_group": "P-3m1", "property": "electric field gradients and quadrupole couplings", "method": {"name": "r²SCAN", "program": "dft", "known_error": "In our tests on 74 crystals, none a known magnet or with a U, 83 quadrupole couplings lay typically 10% from the measured ones, but small ones can be far off, and in four salts with nearly degenerate d orbitals Fe's Mössbauer splittings were mostly 1.6 to 3 times too large."}, "notes": ["The gradients are for atoms at rest. Vzz is the tensor's principal value of largest size. A coupling is the size of eQVzz/h, for the isotope's tabulated quadrupole moment Q (Stone, IAEA, INDC(NDS)-0833, 2021).", "The gradients are those of the magnetic state, whose order, uneven filling of the orbitals or slight distortion can give a site a gradient or an asymmetry that the structure's symmetry forbids. Where it makes a site's atoms differ, the largest is given. An NQR line leaves out the hyperfine field of that order, which would split it.", "The remaining notes are on the crystal's structure and ground state.", "r²SCAN puts the magnetic metals Cr, Fe and Co too low in energy beside many of their compounds, so one that has been made can seem unstable, most of all where that element is among its competing phases.", "r²SCAN can give a metal moments that are too large, or that the real one lacks, and can choose the wrong order."], "caution": "Some of these results are doubtful; see the notes after them.", "values": {"sites": {"Co": {"Vzz_1e21_V_per_m2": 1.8, "asymmetry": 0.0, "isotope": "59Co", "quadrupole_coupling_size_MHz": 18.3, "highest_NQR_line_MHz": 3.93}, "Cu": {"Vzz_1e21_V_per_m2": -0.46, "asymmetry": 0.0, "Vzz_axis": "along c", "isotope": "63Cu", "quadrupole_coupling_size_MHz": 2.44, "highest_NQR_line_MHz": 1.22}}}, "structure": {"cell": {"a": 2.482, "c": 6.177}, "sites": [["Co", "2d", "1/3", "2/3", 0.3419], ["Cu", "1a", 0, 0, 0]], "relaxed_in": "r²SCAN", "starting_structure": "a calculated one from the Alexandria database"}, "ground_state": {"method": "r²SCAN", "program": "dft", "energy_above_hull_meV_per_atom": 90, "magnetic_order": "ferromagnetic"}, "notes_on_the_results": {"notes": ["At Cu, a coarser mesh of k-points changes the gradient by 6%.", "By Löwdin's projections, Cu's d orbitals hold 9.76 electrons, and dxy + dx²−y² − (dxz + dyz)/2 − dz² is +0.02, with z along the axis of Vzz. These counts move charge from anions to cations, so they compare only between sites with like neighbours, and to about 0.03 electron. A positive imbalance makes Vzz more positive, but uneven p orbitals, which aren't counted, often outweigh it.", "At Co, a coarser mesh of k-points may change the gradient by up to a quarter, or by 0.04 × 10²¹ V/m² where it is small."]}, "run_times": {"this_property": ["r²SCAN single point with electric field gradients, 2 runs (3 atoms, spin-polarised): 32 s (11,979 k-points) and 82 s (30,375 k-points) on 16 vCPUs (AMD EPYC).", "r²SCAN single point (3 atoms, 7,056 k-points, spin-polarised): 90 s on 4 vCPUs (AMD EPYC).", "Together these used 36 vCPU-minutes."]}}